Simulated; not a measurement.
{"formula": "CrCo2B4", "space_group": "Immm", "property": "magnetic moments under pressure", "method": {"name": "r²SCAN, from cells of slightly less and more volume with the shape and atoms relaxed, at 0 K", "program": "dft", "known_error": "In our tests of r²SCAN on three strongly magnetic metals, the net moment's fall with pressure was within 12% of the measured one in two of them, but three times too small in YFe₂, and in 29 crystals whose d ln m/d ln V was 1 or more, another meta-GGA found no magnetic order in half, and typically differed by a factor of two in the rest."}, "notes": ["The remaining notes are on the crystal's structure and ground state.", "r²SCAN puts the magnetic metals Cr, Fe and Co too low in energy beside many of their compounds, so one that has been made can seem unstable, most of all where that element is among its competing phases.", "r²SCAN can give a metal moments that are too large, or that the real one lacks, and can choose the wrong order."], "structure": {"cell": {"a": 2.914, "b": 2.976, "c": 12.203}, "sites": [["Cr", "2a", 0, 0, 0], ["Co", "4j", 0.5, 0, 0.3156], ["B", "4i", 0, 0, 0.4294], ["B", "4j", 0.5, 0, 0.1489]], "relaxed_in": "r²SCAN", "starting_structure": "a calculated one, made by putting other elements into a structure from the Materials Project or the Crystallography Open Database and relaxing it with the learned potential PET-OMat"}, "values": {"log_moment_slope_with_log_volume": 4.7, "hydrostatic_bulk_modulus_GPa": 294}, "ground_state": {"method": "r²SCAN", "program": "dft", "energy_above_hull_meV_per_atom": 3, "magnetic_order": "antiferromagnetic"}, "notes_on_the_results": {"notes": ["With 2% less and more volume (steps of 0.02 in ln V), and the shape and atoms relaxed, in the same magnetic order, the pressure changes by +6.17 and −5.58 GPa, which is a bulk modulus of 294 GPa. Each 1% of volume changes a by 0.41%, b by 0.32% and c by 0.27%.", "The integral of the spin density's size, which is 0.24 μB per atom, changes by −8.45% when squeezed and by +10.34% when stretched, so d ln m/d ln V is 4.70."]}, "run_times": {"this_property": ["r²SCAN relaxation in a fixed cell, 7 runs (14 atoms, 972 k-points, spin-polarised): from 21 s to 42 s (both of those: 3 steps) on 16 vCPUs, summing to 3.6 min."]}}